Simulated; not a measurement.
{"formula": "Sr5PdP", "space_group": "P2_1/m", "property": "one free layer's structure and bands, and the energy to peel it off the crystal", "method": {"name": "r²SCAN+rVV10", "program": "dft", "known_error": "In our tests its exfoliation energies lay within the wide scatter of measurements for three crystals and 35% under the one measurement for a fourth, and of gapless layers only graphene has been compared, whose work function it put 0.3 eV too low."}, "notes": ["The layer's values leave out spin–orbit coupling.", "The layer was relaxed with about 14 Å of vacuum between its images, keeping its symmetry, and wasn't tested for distortions or unstable vibrations. Its cell is converged to about 0.3% by its stress, with any steps made between relaxations in fixed cells.", "The space group and the ground state are the bulk crystal's, as are the sizes of the errors in the later notes, though their warnings about the method hold for the layer too."], "caution": "Some of these results are doubtful; see the notes after them.", "structure": {"free_layer": {"layer_group_in_its_standard_setting": "p2_1/m11", "cell": {"a": 4.295, "b": 18.408, "gamma": 90.0}, "columns": ["element", "x", "y", "height_Å"], "atoms": [["Sr", 0.75, 0.8638, -2.42], ["Sr", 0.25, 0.6661, -2.122], ["Sr", 0.75, 0.4493, -1.425], ["Sr", 0.25, 0.0454, -1.338], ["Sr", 0.25, 0.2494, -0.903], ["Sr", 0.75, 0.7506, 0.903], ["Sr", 0.75, 0.9546, 1.338], ["Sr", 0.25, 0.5507, 1.425], ["Sr", 0.75, 0.3339, 2.122], ["Sr", 0.25, 0.1362, 2.42], ["Pd", 0.25, 0.866, -0.295], ["Pd", 0.75, 0.134, 0.295], ["P", 0.75, 0.6032, -0.417], ["P", 0.25, 0.3968, 0.417]], "relaxed_in": "r²SCAN+rVV10"}, "bulk_crystal": {"cell": {"a": 8.143, "b": 4.317, "c": 15.847, "beta": 91.35}, "sites": [["Sr", "2e", 0.094, 0.25, 0.2159], ["Sr", "2e", 0.1354, 0.25, 0.5938], ["Sr", "2e", 0.3996, 0.25, 0.7934], ["Sr", "2e", 0.6303, 0.25, 0.5813], ["Sr", "2e", 0.7856, 0.25, 0.0033], ["Pd", "2e", 0.6128, 0.25, 0.3644], ["P", "2e", 0.0772, 0.25, 0.8816]], "relaxed_in": "r²SCAN+rVV10", "starting_structure": "a calculated one from the Alexandria database"}}, "values": {"exfoliation_energy_meV_per_Å2": 45.9, "exfoliation_energy_meV_per_atom": 254, "layer_band_gap_eV": 0.0, "layer_states_at_fermi_level_per_eV_per_atom": 0.47, "layer_work_function_eV": 2.94, "layer_magnetic_order": "none", "layer_thickness_between_outermost_nuclei_Å": 4.84, "layer_strain_when_freed_percent": {"least": -0.5, "greatest": 2.3}, "layer_spacing_in_the_crystal_Å": 7.17, "shortest_contact_between_layers_Å": 4.11}, "ground_state": {"method": "r²SCAN+rVV10", "program": "dft", "energy_above_hull_meV_per_atom": 69, "magnetic_order": "none"}, "notes_on_the_results": {"notes": ["Those differ slightly, which adds to the error of any difference between the runs, and can by itself fail a check.", "The layer changes its shape when it's freed, with atoms moving by up to 0.6 Å.", "The shortest contact between the crystal's layers is Sr–Sr, which may be partly a chemical bond, unlike those in the van der Waals crystals of our tests."]}, "run_times": {"this_property": ["r²SCAN+rVV10 single point, 10 runs (14 atoms, 520 k-points): 21 to 87 s each on 16 vCPUs, summing to 7.4 min.", "r²SCAN+rVV10 single point, 4 runs (14 atoms, cell with vacuum): from 45 s (52 k-points) to 35 min (52 k-points, spin-polarised) on 16 vCPUs, summing to 92 min.", "r²SCAN+rVV10 relaxation in a fixed cell, with its SCF unconverged, 3 runs (14 atoms, 52 k-points, spin-polarised, cell with vacuum): from 11 min to 16 min (1 step) on 16 vCPUs, summing to 40 min.", "r²SCAN+rVV10 relaxation in a fixed cell, 3 runs (14 atoms, 52 k-points, spin-polarised, cell with vacuum): from 15 min (4 steps) to 26 min (7 steps) on 32 vCPUs (Intel Xeon), summing to 66 min.", "r²SCAN+rVV10 relaxation in a fixed cell, 3 runs (14 atoms, 52 k-points, spin-polarised, cell with vacuum): from 7.3 min (5 steps) to 53 min (7 steps) on 16 vCPUs, summing to 85 min.", "r²SCAN+rVV10 single point with band energies, 2 runs (14 atoms, 39 k-points, bands at 87 k-points, cell with vacuum): 84 s and 11 min (spin-polarised) on 16 vCPUs (AMD EPYC).", "Together these used 98 vCPU-hours."]}}